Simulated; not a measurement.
{"formula": "K5Cl4F", "space_group": "I4/mmm", "property": "effective masses", "method": {"name": "r²SCAN+rVV10 without spin–orbit coupling or phonons, as the bare bands' conductivity masses, averaged over each edge's carriers at 300 K", "program": "The DFT code and BoltzTraP2 26.3.1", "known_error": "We have no test on bands as narrow as its holes', whose masses depend strongly on the functional, and whose real carriers often hop as small polarons, while in our tests the electrons' masses of 12 semiconductors were 8% off HSE06's."}, "notes": ["A carrier's mass is the harmonic mean over directions.", "The distance to the next band is the least at one k-point, among the states within 0.1 eV of the edge.", "Values are capped at 50 mₑ. A heavier mass is only rough, and the interpolation's noise can make it far too light.", "The remaining notes are on the crystal's structure and ground state.", "The gap of a halide in r²SCAN+rVV10 is typically 25 to 35% too narrow, by our tests."], "values": {"electron_mass_mₑ": 0.61, "electron_masses_by_direction_mₑ": {"in the ab plane": 0.53, "along c": 0.89}, "electron_density_of_states_mass_mₑ": 0.59, "effective_density_of_conduction_states_at_300_K_per_cm3": 1.1e+19, "conduction_bottom_at": "Γ", "distance_to_the_next_conduction_band_eV": 0.74, "hole_mass_mₑ": 3.5, "hole_masses_by_direction_mₑ": {"in the ab plane": 2.3, "along c": "over 50"}, "hole_density_of_states_mass_mₑ": 5.5, "effective_density_of_valence_states_at_300_K_per_cm3": 3.2e+20, "valence_top_at": "Γ", "distance_to_the_next_valence_band_eV": 0.0}, "structure": {"cell": {"a": 4.331, "c": 30.168}, "sites": [["K", "2a", 0, 0, 0], ["K", "4e", 0, 0, 0.1997], ["K", "4e", 0, 0, 0.4098], ["Cl", "4e", 0, 0, 0.0978], ["Cl", "4e", 0, 0, 0.3035], ["F", "2b", 0, 0, 0.5]], "relaxed_in": "r²SCAN+rVV10", "starting_structure": "a calculated one from the Alexandria database"}, "ground_state": {"method": "r²SCAN+rVV10", "program": "dft", "energy_above_hull_meV_per_atom": 49, "magnetic_order": "none"}, "notes_on_the_results": {"notes": ["Holes, whose edge lies at Γ: 2.32 mₑ in the ab plane and 450 along c, with a harmonic mean of 3.47. Their density-of-states mass, with all bands and valleys, is 5.49 mₑ. Two bands meet at the edge, to within 5 meV."]}, "run_times": {"this_property": ["r²SCAN+rVV10 single point with band energies, 2 runs (10 atoms, 49 k-points): 9 s (bands at 1 k-point) and 18 s (bands at 30 k-points) on 4 vCPUs (Intel Xeon).", "r²SCAN+rVV10 single point with band energies, 4 runs (10 atoms, 49 k-points): from 6 s (bands at 61 k-points) to 16 s (bands at 320 k-points) on 16 vCPUs, summing to 43 s.", "BoltzTraP2, band interpolation and Boltzmann transport (10 atoms, 11 bands, 126 irreducible k-points): 5 s on 4 vCPUs (AMD EPYC).", "Together these used 14 vCPU-minutes."]}}